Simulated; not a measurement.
{"step": "Ta(NH3)(Cp)* → Ta(Cp)* + NH3*", "abbreviations": {"Cp": "cyclopentadienyl, C5H5"}, "face": "ε-TaN(10-11)", "about": "Part of a network of reactions for the thermal atomic layer deposition of TaN on itself. The slab was cut from the crystal at rev-vdW-DF2's lattice (a = 5.210, c = 2.913 Å), and is 9.2 Å thick, with its lowest 58% of atoms held and N outermost. In rev-vdW-DF2 it had the lowest surface energy of 12 endings with the film's own formula, of 4 low-index faces that aren't polar, each in its smallest cell. In rev-vdW-DF2's tests of this slab with Cl, CO and an adatom, a finer k-mesh than the energies' moved an energy of adsorption by up to 0.02 eV (0.7%), a wider cell (where the site was the same) by 0.006 eV (0.3%), and more held layers by 0.03 eV (1.1%), where the percentages are of those energies' mean size. Vibrations are taken on a rigid slab, so by the reduced mass the stretch of a bond to one of its N, other than H's, can be a quarter or more too low. The film is taken to be this form of the crystal, though it may grow in another, or be amorphous.", "method": "Plane-wave PAW DFT in our DFT code. rev-vdW-DF2 made the structures and vibrations, from starts that learned potentials proposed, and r²SCAN+rVV10, optB88-vdW and RPBE are single points on those structures. optB88-vdW is close kin to rev-vdW-DF2, so their agreement shows little, and RPBE has no dispersion, so it binds large fragments too weakly. A star marks what is adsorbed. Each fragment is alone in its cell on a clean face, where a film that grows is crowded and rough. Energies are electronic, with no zero-point energy unless they say so. The slab is Ta48N48, with its lowest 56 atoms held, in a cell of 1.12 nm² by 27.5 Å, with a dipole correction. Its k-mesh is 2×2 shifted for structures and 3×3 shifted for energies, which are extrapolated from a Gaussian smearing of 0.2 eV. Each energy had a search for lower electronic states. rev-vdW-DF2's also tested for a magnet, and the other methods have spin only where it found one. Wavenumbers are with the slab held still, so by the reduced mass the stretch of a bond to one of its atoms is too low, by up to about half where that atom is much the lighter. Reactants and products are each at their lowest found, and apart, from runs that aren't among those timed here. Atoms count as bonded within 1.22 times the sum of their covalent radii plus 0.1 Å, and hollows of different stacking aren't told apart.", "search": "The learned potential PET-MAD began 18 scans and 40 guesses with the bonds half made, and refined the lowest, which it also tried at 24 other places. Another learned potential climbed from 32 copies of the lowest tops. A second search began from a low pose of Ta(NH3)(Cp)* that DFT had relaxed, and DFT also tried pulling that apart. DFT tried 4 of the lowest paths, and a lower one may exist. Moves between sites and conformers are taken to be faster than the step. One calculator jumped between all these structures, which is the likely cause of any warning on its trajectory's energy.", "known_errors": ["Against 15 barriers of small molecules on Ru, Rh, Ir and NiAl, derived from measurements (three are those of functionals that match molecular beams, one of them RPBE), the mean absolute error was 0.41 eV (46% of the mean size) in rev-vdW-DF2, 0.50 (55%) in r²SCAN+rVV10, 0.35 (39%) in optB88-vdW and 0.16 (18%) in RPBE. On average rev-vdW-DF2 put the 7 from the gas 0.56 eV (77%) too low, the 5 splittings on the surface 0.29 eV (31%) too low and the 3 recombinations 0.28 eV (22%) too high. In rev-vdW-DF2, 29 differences between them of over 0.2 eV (0.87 on average) were 58% off, and 86% had the right sign. So rev-vdW-DF2 missed our pass mark (0.2 eV and 25%, with differences under 50% off and 85% right in sign). RPBE met it. Trends between faces are barely tested. No measured case had a halogen, a precursor or a large ligand, or was on Mo or a silicide.", "In all 26 whole reactions that were checked against tabulated enthalpies (of metal halides, carbonyls and RuO₄), all four methods put the way from the gaseous precursor to the film too far uphill, by a mean 1.6 to 1.9 eV a molecule (47% to 57% of the mean size). Their spread doesn't show this error, and how it's shared among the steps is unknown.", "A random 162 steps were searched again on PET-MAD alone, about three times as hard and from another seed. In rev-vdW-DF2 its top was over 0.1 eV lower (about 14% of a typical barrier) in 24, and that much higher in 11. Only 10 of the lower ones were converged saddles that lead to the products, and those were at most 0.5 eV lower.", "As a test of the program alone, VASP made r²SCAN+rVV10 single points on the same structures for 1099 steps of smaller fragments without spin. Its barriers differed from our DFT code's by a mean 0.004 eV (0.6% of their mean size), and by at most 0.03."], "outcome": "The top is a saddle that was converged on DFT's forces, with a negative curvature along its mode. DFT relaxations from its two sides gave the structures before and after it. Those could stop at 0.05 eV/Å, so either may be a shelf and no true minimum.", "top_above_the_reactants_eV": {"rev-vdW-DF2": 0.78, "r²SCAN+rVV10": 0.86, "optB88-vdW": 0.62, "RPBE": 0.18, "range": "0.68 eV, 111% of their mean size (0.24 eV without RPBE)"}, "reaction_energy_eV": {"rev-vdW-DF2": -0.58, "r²SCAN+rVV10": -0.54, "optB88-vdW": -0.72, "RPBE": -1.21, "range": "0.67 eV, 88% of their mean size (0.18 eV without RPBE)", "signs": "agree"}, "rates": {"about": "By transition-state theory, at kT/h over the highest in free energy of the top and the two sides, with no tunnelling, diffusion or count of equivalent paths. Where two fragments meet, a constant is per site, and is to be multiplied by both coverages. The adsorbate's atoms vibrate harmonically on a rigid slab, with imaginary modes and those under 50 cm⁻¹ raised to that, which understates the entropy of what is loosely bound.", "°C": [200, 300, 400], "forward": {"rev-vdW-DF2_zero_point_change_to_the_top_eV": 0.05, "rev-vdW-DF2_prefactor_over_the_top_at_300_°C_per_s": "2.6e+14", "log10_rate_constant_per_s": {"rev-vdW-DF2": [5.5, 7.1, 8.3], "r²SCAN+rVV10": [4.6, 6.4, 7.7], "optB88-vdW": [7.2, 8.5, 9.5], "RPBE": [11.9, 12.4, 12.8], "range": [7.3, 6.0, 5.1], "range_without_RPBE": [2.6, 2.1, 1.8]}}, "backward": {"rev-vdW-DF2_zero_point_change_to_the_top_eV": -0.02, "rev-vdW-DF2_prefactor_over_the_top_at_300_°C_per_s": "4.1e+12", "log10_rate_constant_per_s": {"rev-vdW-DF2": [-1.7, 0.8, 2.6], "r²SCAN+rVV10": [-2.1, 0.5, 2.3], "optB88-vdW": [-1.4, 1.1, 2.8], "RPBE": [-1.9, 0.6, 2.4], "range": [0.7, 0.6, 0.5], "range_without_RPBE": [0.7, 0.6, 0.5]}}}, "in_rev-vdW-DF2": {"apart": {"Ta(NH3)(Cp)*": "Ta to 2 N and 4 Ta; C to 3 Ta; C to 2 Ta; C to 1 Ta (×2)", "Ta(Cp)*": "Ta to 2 N and 4 Ta; C to 1 Ta", "NH3*": "N to 1 Ta"}, "along_the_path": {"before": {"eV_against_the_top_on_the_structures_mesh": -0.36, "parting_Ta1–N12_Å": 2.37, "bonded": "Ta to 2 N and 3 Ta"}, "top": {"eV_against_the_top_on_the_structures_mesh": 0.0, "parting_Ta1–N12_Å": 2.98, "bonded": "Ta to 2 N and 4 Ta; N to 1 Ta"}, "after": {"eV_against_the_top_on_the_structures_mesh": -1.21, "parting_Ta1–N12_Å": 5.4, "bonded": "Ta to 2 N and 4 Ta; C to 1 Ta; N to 1 Ta"}}, "at_the_top": {"bonds_to_the_slab_Å": {"Ta1–N(s)": [2.04, 2.12], "Ta1–Ta(s)": [2.84, 2.98, 2.99, 3.54], "N12–Ta(s)": [2.48]}, "own_bonds_Å": {"Ta1–C2": 2.41, "Ta1–C4": 2.38, "C2–C4": 1.44, "Ta1–C6": 2.4, "C4–C6": 1.43, "Ta1–C8": 2.42, "C6–C8": 1.42, "Ta1–C10": 2.46, "C2–C10": 1.42, "C8–C10": 1.43}, "bader_charge_e": 0.73, "bader_charges_e": {"Ta1": 1.3, "C2": -0.15, "C4": -0.17, "C6": -0.14, "C8": -0.18, "C10": -0.16, "N12": -1.13}, "work_function_eV": {"clean": 4.28, "with_it": 3.44}, "d_band_centre_of_the_bonded_atoms_when_clean_eV": 0.95, "largest_move_of_a_slab_atom_Å": 0.14, "wavenumbers_cm-1": "80i 40 51 79 123 131 146 158 173 216 282 301 316 461 563 577 586 761 776 787 812 824 849 867 977 987 1035 1043 1097 1123 1231 1335 1357 1397 1407 1518 1567 3112 3119 3125 3137 3152 3239 3335 3432", "structure_Å": "Ta1 0.00 0.00 1.07; C2 1.65 -0.87 2.59; H3 2.70 -1.04 2.34; C4 0.59 -1.83 2.46; H5 0.70 -2.84 2.07; C6 -0.60 -1.27 3.02; H7 -1.57 -1.75 3.06; C8 -0.29 0.04 3.47; H9 -0.98 0.72 3.97; C10 1.10 0.26 3.25; H11 1.66 1.16 3.50; N12 0.47 2.88 1.64; H13 1.45 2.87 1.93; H14 0.11 3.85 1.66; H15 -0.11 2.37 2.32; Ta(s) -1.82 0.41 -1.25; Ta(s) 0.17 -2.26 -0.87; Ta(s) 0.16 2.99 -0.81; N(s) 0.25 0.92 -0.82; Ta(s) 2.35 0.27 -0.50; N(s) -1.36 -1.18 0.11"}}, "run_times": ["a search for a fragment's poses with the learned potential PET-MAD (111 atoms): 967 s on 16 vCPUs (AMD EPYC).", "a search for a step's saddles with the learned potential PET-MAD, 2 runs (111 atoms): 1,663 to 1,781 s each on 16 vCPUs (AMD EPYC, Intel Xeon).", "rev-vdW-DF2 search for a saddle and its ends in our DFT code, with the learned potential PET-MAD choosing the steps, 4 runs (111 atoms): 914 to 1,825 s each on 16 vCPUs (AMD EPYC).", "rev-vdW-DF2 relaxation of a slab in our DFT code (96 atoms): 72 s on 16 vCPUs (AMD EPYC).", "rev-vdW-DF2 single point on a slab in our DFT code, with a search for lower electronic states, 3 runs (96 to 111 atoms): 88 to 910 s each on 16 vCPUs (AMD EPYC, Intel Xeon).", "r²SCAN+rVV10 single point on a slab in our DFT code, with a search for lower electronic states, 2 runs (96 to 111 atoms): 280 to 301 s each on 16 vCPUs (AMD EPYC).", "optB88-vdW single point on a slab in our DFT code, with a search for lower electronic states, 2 runs (96 to 111 atoms): 127 to 146 s each on 16 vCPUs (AMD EPYC, Intel Xeon).", "RPBE single point on a slab in our DFT code, with a search for lower electronic states, 2 runs (96 to 111 atoms): 103 to 151 s each on 16 vCPUs (Intel Xeon).", "searches for saddles and their ends with a learned potential, and not DFT (111 atoms): 36 s on one shared H100.", "rev-vdW-DF2 force constants of an adsorbate by finite differences in our DFT code, 3 runs (111 atoms): 898 to 2,686 s each on 16 vCPUs (AMD EPYC, Intel Xeon)."]}